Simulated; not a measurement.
{"fragment": "TaBr", "formula": "TaBr", "covered_by": "I*, 4 in the cell, or 2.9 a nm²", "face": "Al₃Ta(110)", "about": "Part of a network of reactions for the thermal atomic layer deposition of Al3Ta on itself. The slab was cut from the crystal at rev-vdW-DF2's lattice (a = 3.846, c = 8.550 Å), and is 8.1 Å thick, with its lowest 57% of atoms held and Al outermost. In rev-vdW-DF2 it had the lowest surface energy of 23 endings of 9 low-index faces that aren't polar, each in its smallest cell, at chemical potentials midway between those of the film's equilibria with its two neighbouring solids. In rev-vdW-DF2's tests of this slab with Cl, CO and an adatom, a finer k-mesh than the energies' moved an energy of adsorption by up to 0.01 eV (0.7%), a wider cell (where the site was the same) by 0.01 eV (0.6%), and more held layers by 0.04 eV (2.3%), where the percentages are of those energies' mean size.", "method": "Plane-wave PAW DFT in our DFT code. rev-vdW-DF2 made the structures and vibrations, from starts that learned potentials proposed, and r²SCAN+rVV10, optB88-vdW and RPBE are single points on those structures. optB88-vdW is close kin to rev-vdW-DF2, so their agreement shows little. RPBE has no dispersion, so it binds large fragments too weakly, to the slab and to each other. A star marks what is adsorbed. Energies are electronic, with no zero-point energy unless they say so. PET-MAD ran with D3 dispersion. The slab is Al66Ta18, with its lowest 48 atoms held, in a cell of 1.40 nm² by 25 Å, with a dipole correction. Its k-mesh is 2×2 shifted for structures and 3×3 for energies, which are extrapolated from a Gaussian smearing of 0.2 eV. Each energy had a search for lower electronic states. rev-vdW-DF2's also tested for a magnet, and the other methods have spin only where it found one. In a bond or a structure the slab's atoms are marked (s) and the layer's (l), and z is from the slab's highest atom under the layer alone. Atoms count as bonded within 1.22 times the sum of their covalent radii plus 0.1 Å, and hollows of different stacking aren't told apart. Wavenumbers are with the slab held still, so by the reduced mass the stretch of a bond to one of its atoms is too low, by up to about half where that atom is much the lighter. The layer is held still too, so the stretch of a heavy atom's bond to one of its light atoms can be several times too low. The layer's copies are spectators, and whatever the equation names is added to them. Every structure has that same count, which stay whole on the slab but are arranged anew, and its energy is taken against the layer alone, as its own search arranged it, which needn't be the lowest way. What is added can squeeze the spectators into the rest of a small cell, which can cost more than on a wide face at this coverage. Only a metal atom that is added, bare or in a complex, may bond to spectators, and not if one of its ligands is their like. Any other bond to one counts as another species, and so as another step. Whether such a layer would form, or last at a process's temperature, isn't tested here.", "the_layer_alone_in_rev-vdW-DF2": {"copies_by_their_bonds": {"I to 2 Al": 4}}, "known_errors": ["Against 9 binding energies of H, O and small molecules on Ru, Rh and Ir, derived from measurements, the mean absolute error was 0.33 eV (29% of the mean size) in rev-vdW-DF2, 0.49 (43%) in r²SCAN+rVV10, 0.33 (29%) in optB88-vdW and 0.29 (25%) in RPBE. In rev-vdW-DF2, all of them were too strong. RPBE's error is mostly that of NH₃ and two alkanes, which it binds too weakly or not at all. In rev-vdW-DF2, 7 differences between them of over 0.2 eV (0.61 on average) were 25% off, and 100% had the right sign. So rev-vdW-DF2 missed our pass mark (0.2 eV and 25%, with differences under 50% off and 85% right in sign). Trends between faces are barely tested. No measured case had a halogen, a precursor or a large ligand, or was on Mo or a compound.", "In all 26 whole reactions that were checked against tabulated enthalpies (of metal halides, carbonyls and RuO₄), all four methods put the way from the gaseous precursor to the film too far uphill, by a mean 1.6 to 1.9 eV a molecule (47% to 57% of the mean size). Their spread doesn't show this error, and how it's shared among the steps is unknown.", "That check is of clean faces. Among spectators only two values were checked, water's binding among O on Ru and CO's barrier to burning among O on Rh (with 0.44 of a layer, against the measured 0.5), and the mean absolute error was 0.18 eV (20% of the mean size) in rev-vdW-DF2, 0.33 (37%) in r²SCAN+rVV10, 0.18 (21%) in optB88-vdW and 0.27 (30%) in RPBE. These are too few for a pass.", "A lower arrangement may exist. A fragment that is no step's reactant has seldom had such a start.", "Of 161 random states and tops on covered faces, a search twice as long from another seed found one lower by over 0.1 eV for 29 (18%), by 1.12 eV at most, and only a higher one for 25. It found one for 1 of the 2 that had none.", "In 14 random cases with no spin in the narrower cells, VASP's r²SCAN+rVV10 gave the saddles' heights over their two ends within 0.008 eV of this program's on average (1.0% of their mean size), and 0.04 eV at worst."], "search": "The learned potential PET-MAD relaxed 68 starts, and then 32 changes to the lowest. Some were set aside, as a spectator rose out of contact with the slab (4 starts). Another learned potential relaxed the lowest again. DFT relaxed 5 of the proposed structures.", "reaction": "Ta(solid) + HBr(g) → TaBr* + 0.5 H2(g)", "its_energy_eV": {"covered": {"rev-vdW-DF2": -0.8, "r²SCAN+rVV10": -0.82, "optB88-vdW": -0.87, "signs": "agree"}, "clean": {"rev-vdW-DF2": -0.24, "r²SCAN+rVV10": -0.33, "optB88-vdW": -0.37, "RPBE": -0.25}}, "rise_from_the_clean_face_eV": {"rev-vdW-DF2": -0.56, "r²SCAN+rVV10": -0.48, "optB88-vdW": -0.5, "signs": "agree"}, "in_rev-vdW-DF2": {"bonded": "Ta to 4 Al and 1 Ta; Br to 1 Al; Ta to a spectator's I (×2)", "bonded_on_the_clean_face": "Ta to 5 Al", "bonds_to_the_slab_Å": {"Ta1–Ta(s)": [2.66], "Ta1–Al(s)": [2.7, 2.87, 2.92, 3.14], "Br2–Al(s)": [2.55]}, "own_bonds_Å": {"Ta1–Br2": 2.76}, "bader_charge_e": -0.2, "bader_charges_e": {"Ta1": 0.49, "Br2": -0.69}, "work_function_eV": {"the_layer_alone": 4.75, "with_it": 4.76}, "to_the_nearest_spectators_Å": ["Ta1–I(l) 2.74", "Ta1–I(l) 2.83", "Br2–I(l) 4.68"], "structure_Å": "Ta1 0.00 0.00 1.27; Br2 -0.49 2.41 2.53; Ta(s) 0.28 0.19 -1.37; Al(s) 1.62 -2.01 0.01; Al(s) -1.12 2.41 0.06; Al(s) -1.09 -2.15 0.06; Al(s) 1.66 2.30 -0.07; I(l) 2.24 -0.56 2.75; I(l) -2.36 -0.80 2.61; I(l) -5.16 2.55 2.43"}, "notes_on_the_results": {"doubts": ["In rev-vdW-DF2 1 of 5 starts of TaBr* didn't stay as they were. The lowest of those bonded to a spectator, or changed or pushed off one, 0.08 eV above the given state."]}, "run_times": ["a search for a fragment's layers with the learned potential PET-MAD (102 atoms): 1,970 s on 16 vCPUs (AMD EPYC).", "anneals by molecular dynamics, and relaxations with a learned potential, and not DFT (88 atoms): 87 s on one shared H100.", "relaxations with a learned potential, and not DFT, 2 runs (88 to 90 atoms): 1 to 2 s each on one shared H100.", "rev-vdW-DF2 relaxation of a slab in our DFT code, 10 runs (88 to 90 atoms): 58 to 393 s each on 16 vCPUs (AMD EPYC, Intel Xeon).", "rev-vdW-DF2 single point on a slab in our DFT code, with a search for lower electronic states, 4 runs (88 to 90 atoms): 101 to 542 s each on 16 vCPUs (AMD EPYC, Intel Xeon).", "a search for a fragment's poses with the learned potential PET-MAD (86 atoms): 120 s on 16 vCPUs (AMD EPYC).", "a search for a fragment's poses among spectators with the learned potential PET-MAD (90 atoms): 304 s on 16 vCPUs (AMD EPYC).", "r²SCAN+rVV10 single point on a slab in our DFT code, with a search for lower electronic states, 2 runs (88 to 90 atoms): 178 to 188 s each on 16 vCPUs (AMD EPYC).", "optB88-vdW single point on a slab in our DFT code, with a search for lower electronic states, 2 runs (88 to 90 atoms): 77 to 98 s each on 16 vCPUs (AMD EPYC, Intel Xeon).", "RPBE single point on a slab in our DFT code, with a search for lower electronic states, 2 runs (88 to 90 atoms): 53 to 137 s each on 16 vCPUs (AMD EPYC, Intel Xeon).", "rev-vdW-DF2 force constants of an adsorbate by finite differences in our DFT code (90 atoms): 355 s on 16 vCPUs (Intel Xeon)."]}